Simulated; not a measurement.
{"formula": "YCoNiGa2", "space_group": "I-4m2", "property": "orbital make-up of the electronic states", "method": {"name": "r²SCAN, with Löwdin's projections of the states", "program": "our DFT code", "known_error": "In our tests on 61 crystals, our DFT code and VASP agreed within 0.05 eV on a centre and 1 point on a share nine times in ten, but another choice of orbitals often changes a share by 10 to 60% of itself, and typically moves a centre by 0.1 eV, or by 0.3 for an early metal's d and 0.7 for a metal's p."}, "notes": ["Our DFT code projects the states on free atoms' orbitals, made orthogonal by Löwdin's method, and our own script averages over energy, so counts and shares are approximate.", "A shell's centre is the mean energy of the middle 80% of its filled states, over all its element's atoms, and its marks are the means around their 10% and 90% points. Its count includes its share of the bonds, so a formally empty shell has one too.", "Energies are from the Fermi level, and states are counted down to −12 eV, or −17 for Y 4d, Ga 4s and Ga 4p. A shell may have gaps between its marks, so its centre is a mean and needn't be a level. Weight in a distant band can pull a mark far out, and the centre too.", "Densities of states are of both spins, and are converged to about 5%, except beside narrow peaks and in dips. Those at the Fermi level are averaged over about 0.1 eV, so beside a steep edge they take in its tail.", "The rest of the states lies in shells that aren't named, such as most elements' outer s, or in no orbital, as between the atoms. Most metals' empty p shells aren't projected on, so their neighbours' counts and shares take in part of that weight.", "The d shell of Y is wide enough to take in part of the neighbours' states, so its weight in the filled states and at the Fermi level can be too high.", "The remaining notes are on the crystal's structure and ground state.", "r²SCAN puts the magnetic metals Cr, Fe and Co too low in energy beside many of their compounds, so one that has been made can seem unstable, most of all where that element is among its competing phases.", "r²SCAN can give a metal moments that are too large, or that the real one lacks, and can choose the wrong order."], "structure": {"cell": {"a": 4.081, "c": 9.736}, "sites": [["Y", "2a", 0, 0, 0], ["Co", "2c", 0, 0.5, 0.25], ["Ni", "2d", 0, 0.5, 0.75], ["Ga", "4e", 0, 0, 0.3689]], "relaxed_in": "r²SCAN", "starting_structure": "a calculated one from the Alexandria database"}, "values": {"filled_shells": {"Y 4d": {"electrons_per_atom": 2.0, "centre_eV": -2.4, "lower_mark_eV": -6.9, "upper_mark_eV": -0.3}, "Co 3d": {"electrons_per_atom": 7.9, "centre_eV": -1.81, "lower_mark_eV": -3.3, "upper_mark_eV": -0.6}, "Ni 3d": {"electrons_per_atom": 8.9, "centre_eV": -1.86, "lower_mark_eV": -3.0, "upper_mark_eV": -0.9}, "Ga 4s": {"electrons_per_atom": 1.2, "centre_eV": -6.89, "lower_mark_eV": -8.8, "upper_mark_eV": -3.0}, "Ga 4p": {"electrons_per_atom": 2.5, "centre_eV": -2.74, "lower_mark_eV": -6.0, "upper_mark_eV": -0.6}}, "states_at_the_fermi_level_per_eV_per_atom": 0.55, "mean_states_per_eV_per_atom_in_ranges_from_the_fermi_level": {"−1.5 to 0 eV": 1.09, "−0.3 to 0 eV": 0.63, "0 to 0.3 eV": 0.54, "0 to 1.5 eV": 0.53}, "shares_at_the_fermi_level_percent": {"Co 3d": 27, "Ga 4p": 25, "Y 4d": 23, "Ni 3d": 17, "Ga 4s": 3, "the rest": 6}, "states_at_the_fermi_level_per_eV_per_atom_of_its_element": {"Y 4d": 0.62, "Co 3d": 0.74, "Ni 3d": 0.47, "Ga 4s": 0.037, "Ga 4p": 0.34}}, "ground_state": {"method": "r²SCAN", "program": "our DFT code", "energy_above_hull_meV_per_atom": 80, "magnetic_order": "antiferromagnetic"}, "notes_on_the_results": {"notes": ["Within 1.5 eV of the Fermi level the density of states, per eV and atom and averaged over about 0.1 eV, is highest (2.02) at −1.10 eV. It stays above half of that from −1.28 to −0.68 eV. Within 1.5 eV of the Fermi level it is lowest (0.44) at +0.50 eV."]}, "run_times": {"this_property": ["Our DFT code, r²SCAN single point with density of states (10 atoms, 294 k-points, 2,028-point k-mesh for the density of states, spin-polarised): 2.0 min on 16 vCPUs (AMD EPYC)."]}}